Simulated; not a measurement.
{"formula": "NbNi4Zn3", "space_group": "R-3m", "property": "relaxed structure and formation energy", "method": {"name": "r²SCAN", "program": "dft", "known_error": "On alloys and other crystals with few anions or none in our tests, it missed measured formation enthalpies by 0.05 eV per atom and volumes by 1.5% on average. Its competing phases and elements may have used any of our builds. Put on one zero, their energies agreed within 0.13 meV per atom in nine of ten, but about one magnetic run in fifty ended in another state."}, "notes": ["A learned potential took the relaxation's first steps, and DFT finished it. No distortion of lower symmetry was looked for, except any that an order of spins or orbitals brings, so the crystal may be unstable against one.", "The hull is built from a list of measured and predicted phases of these elements, in the same method. Most of those were relaxed by a learned potential and then loosely by DFT, which in a few left the potential's cell as it was.", "In our tests the cohesive energies of 22 transition metals missed by 0.4 eV per atom on average, and a compound carries its elements' errors in proportion.", "The states at the Fermi level are averaged over about 0.1 eV.", "A label such as Ni1 counts that element's sites, in the structure's order.", "The formation energy is relative to bcc Nb, ferromagnetic fcc Ni and hcp Zn.", "Our list of phases has no other structure of this formula, so none was compared."], "structure": {"cell": {"a": 4.141, "c": 19.896}, "sites": [["Nb", "3a", 0, 0, 0], ["Ni", "6c", 0, 0, 0.1254], ["Ni", "6c", 0, 0, 0.3767], ["Zn", "3b", 0, 0, 0.5], ["Zn", "6c", 0, 0, 0.2497]], "relaxed_in": "r²SCAN", "before_relaxation": {"source": "a calculated one from the Alexandria database", "space_group": "R-3m", "cell": {"a": 4.194, "c": 20.193}, "sites": [["Nb", "3a", 0, 0, 0], ["Ni", "6c", 0, 0, 0.1252], ["Ni", "6c", 0, 0, 0.377], ["Zn", "3b", 0, 0, 0.5], ["Zn", "6c", 0, 0, 0.2502]]}}, "values": {"formation_energy_eV_per_atom": -0.213, "energy_above_hull_meV_per_atom": 47, "cohesive_energy_eV_per_atom": 3.89, "band_gap_eV": 0.0, "states_at_fermi_level_per_eV_per_atom": 0.61, "unenhanced_sommerfeld_coefficient_mJ_per_K2_per_mol_of_atoms": 1.44, "density_g_per_cm3": 8.83, "volume_Å3_per_atom": 12.31, "magnetic_order": "none", "dimensions_of_bonding": 3, "is_polar": false, "nearest_neighbours_Å": {"Ni–Zn": 2.45, "Nb–Ni": 2.49}, "neighbours": {"Nb": "8 Ni (2 at 2.49 and 6 at 2.54 Å) and 6 Zn at 2.91 Å", "Ni1": "7 Zn (1 at 2.47 and 6 at 2.53 Å), 1 Nb at 2.49 Å and 6 Ni (3 at 2.89 and 3 at 2.90 Å)", "Ni2": "5 Zn (1 at 2.45, 3 at 2.52 and 1 at 2.53 Å), 3 Nb at 2.54 Å and 6 Ni (3 at 2.89 and 3 at 2.95 Å)", "Zn1": "8 Ni (2 at 2.45 and 6 at 2.53 Å) and 6 Zn at 2.91 Å", "Zn2": "8 Ni (1 at 2.47, 3 at 2.52 and 4 at 2.53 Å), 3 Zn at 2.91 Å and 3 Nb at 2.91 Å"}, "lowest_mixture_of_other_formulas": [{"formula": "NbNi5Zn2", "space_group": "I4/mmm", "share_of_atoms": 0.6, "formation_energy_eV_per_atom": -0.269, "structure_is_from": "Alexandria"}, {"formula": "NiZn", "space_group": "P4/mmm", "share_of_atoms": 0.25, "formation_energy_eV_per_atom": -0.254, "structure_is_from": "the Materials Project"}, {"formula": "NbZn2", "space_group": "P6_3/mmc", "share_of_atoms": 0.15, "formation_energy_eV_per_atom": -0.232, "structure_is_from": "the Materials Project"}], "energy_above_that_mixture_meV_per_atom": 47}, "notes_on_the_results": {"notes": ["No lower state came from starting with parallel or opposed spins."]}, "run_times": {"relaxation_and_ground_state": ["The learned potential PET-OMat, first guess at the structure, which DFT may not use (8 atoms): 7 s on 4 vCPUs (AMD EPYC).", "r²SCAN single point, 11 runs: from 7 s (8 atoms, 392 k-points, light settings) to 25 s (16 atoms, 196 k-points, spin-polarised, light settings) on 4 vCPUs (AMD EPYC), summing to 2.9 min.", "r²SCAN relaxation (8 atoms, 392 k-points, 5 steps): 14 s on 4 vCPUs (AMD EPYC).", "r²SCAN single point with band energies (8 atoms, 500 k-points, bands at 213 k-points): 26 s on 4 vCPUs (AMD EPYC).", "Together these used 15 vCPU-minutes."]}}